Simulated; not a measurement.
{"series": "RhO(CH2CHCHCH2)*, on the clean faces of conductors", "what_changes": "the face", "about": "These values are gathered from the members' own records, and the series may have further members that aren't given here. A pair of members is compared in the methods that have both. The methods disagree on it if two put it in opposite orders, each by more than any stated margin, and it's otherwise too close to tell if one is within that margin. Signs are counted likewise. A percentage is null where the mean size is within the margin. Agreement between methods doesn't show that they're right.", "quantities": [{"quantity": "the energy of Rh(solid) + 4 CH4(g) + H2O(g) → RhO(CH2CHCHCH2)* + 6 H2(g), in eV", "methods_and_checks": ["Plane-wave PAW DFT. rev-vdW-DF2 made the structures and vibrations, from starts that learned potentials proposed, and r²SCAN+rVV10, optB88-vdW and RPBE are single points on those structures. optB88-vdW is close kin to rev-vdW-DF2, so their agreement shows little, and RPBE has no dispersion, so it binds large fragments too weakly. A star marks what is adsorbed. Each fragment is alone in its cell on a clean face, where a film that grows is crowded and rough. Energies are electronic, with no zero-point energy unless they say so. Against 9 binding energies of H, O and small molecules on Ru, Rh and Ir, derived from measurements, the mean absolute error was 0.33 eV (29% of the mean size) in rev-vdW-DF2, 0.49 (43%) in r²SCAN+rVV10, 0.33 (29%) in optB88-vdW and 0.29 (25%) in RPBE. In rev-vdW-DF2, all of them were too strong. RPBE's error is mostly that of NH₃ and two alkanes, which it binds too weakly or not at all. In rev-vdW-DF2, 7 differences between them of over 0.2 eV (0.61 on average) were 25% off, and 100% had the right sign. So rev-vdW-DF2 missed our pass mark (0.2 eV and 25%, with differences under 50% off and 85% right in sign). Trends between faces are barely tested. No measured case had a halogen, a precursor or a large ligand, or was on Mo or a compound. In all 26 whole reactions that were checked against tabulated enthalpies (of metal halides, carbonyls and RuO₄), all four methods put the way from the gaseous precursor to the film too far uphill, by a mean 1.6 to 1.9 eV a molecule (47% to 57% of the mean size). Their spread doesn't show this error, and how it's shared among the steps is unknown."], "members": [{"member": "Rh(100)", "rev-vdW-DF2": 3.28, "r²SCAN+rVV10": 3.39, "optB88-vdW": 3.21, "RPBE": 5.24}, {"member": "Rh(111)", "rev-vdW-DF2": 4.25, "r²SCAN+rVV10": 4.46, "optB88-vdW": 4.13, "RPBE": 6.02}, {"member": "Rh(211)", "rev-vdW-DF2": 2.68, "r²SCAN+rVV10": 2.82, "optB88-vdW": 2.66, "RPBE": 4.58}], "agreement": {"margin": 0.05, "all methods but RPBE": {"on_each_member's_sign": {"agree": 3, "disagree": 0}, "on_each_pair's_order": {"agree": 3, "disagree": 0}}, "all methods": {"on_each_member's_sign": {"agree": 3, "disagree": 0}, "on_each_pair's_order": {"agree": 3, "disagree": 0}}, "r²SCAN+rVV10 against rev-vdW-DF2": {"on_each_member's_sign": {"agree": 3, "disagree": 0}, "on_each_pair's_order": {"agree": 3, "disagree": 0}, "mean_difference": 0.153, "mean_absolute_difference_as_percent_of_the_mean_size": 4.5, "mean_absolute_difference_in_changes_between_members_as_percent_of_their_mean_size": 6.4}, "optB88-vdW against rev-vdW-DF2": {"on_each_member's_sign": {"agree": 3, "disagree": 0}, "on_each_pair's_order": {"agree": 3, "disagree": 0}, "mean_difference": -0.07, "mean_absolute_difference_as_percent_of_the_mean_size": 2.1, "mean_absolute_difference_in_changes_between_members_as_percent_of_their_mean_size": 6.4}, "RPBE against rev-vdW-DF2": {"on_each_member's_sign": {"agree": 3, "disagree": 0}, "on_each_pair's_order": {"agree": 3, "disagree": 0}, "mean_difference": 1.88, "mean_absolute_difference_as_percent_of_the_mean_size": 55.1, "mean_absolute_difference_in_changes_between_members_as_percent_of_their_mean_size": 12.1}}}]}